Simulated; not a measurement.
{"formula": "CaAl2", "space_group": "Fd-3m", "property": "the elastic constants, and the bulk, shear and Young's moduli", "method": {"name": "small strains, starting from the crystal as relaxed in r²SCAN", "program": "VASP 6.6.1", "run_in": "r²SCAN", "as_run": ["VASP strained the relaxed crystal, in r²SCAN."], "in_general": "The cell is strained slightly along each independent direction, its atoms are relaxed, and the elastic constants are read from the stresses, in the ground state's own method and magnetic order. The moduli are Hill's means for a dense polycrystal at 0 K. They say how a perfect crystal gives at first, and nothing of when it yields or breaks. Our DFT code, VASP or ABINIT gives the forces and stresses, and our own scripts fit the constants to them. Outside our DFT code they also relax the atoms, and they correct VASP's stress for its cutoff."}, "notes": ["VASP strained the relaxed crystal, in r²SCAN."], "values": {"bulk_modulus_in_GPa": 62, "shear_modulus_in_GPa": 46, "Young's_modulus_in_GPa": 111}, "structure": {"origin_choice": 2, "cell": {"a": 7.967}, "sites": [["Ca", "8a", 0.125, 0.125, 0.125], ["Al", "16d", 0.5, 0.5, 0.5]], "relaxed_in": "r²SCAN", "starting_structure": "a measured one from the Crystallography Open Database"}, "notes_on_the_results": {"notes": ["Elastic constants in GPa (atoms relaxed under strains of about 2%): C₁₁ = 125, C₁₂ = 30.3, C₄₄ = 45.2.", "A polycrystal, by Hill's mean: bulk modulus 61.8 GPa, shear modulus 46.0 GPa, Young's modulus 111 GPa, Poisson's ratio 0.20."]}, "run_times": {"this_calculation": ["The learned potential PET-OMat, finite-difference Hessian to precondition DFT's relaxation, 2 runs (6 atoms): 10 s each on 4 vCPUs (AMD EPYC).", "VASP, r²SCAN relaxation in a fixed cell for the elastic constants, 2 runs (6 atoms, 12×12×12 k-mesh, 2 steps): 5.7 to 6.6 min each on 16 vCPUs (Intel Xeon).", "Together these used 3.3 vCPU-hours."]}}